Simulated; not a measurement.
{"formula": "Ba3(SH)4S", "space_group": "P-3m1", "property": "Bader charges", "method": {"name": "r²SCAN+rVV10, with Bader's analysis of the density", "program": "our DFT code", "known_error": "In our tests on over 100 crystals, our DFT code's and VASP's mean charges of an element differed by 0.01 e in the median, and by about 0.3 e at most, in perchlorates, where our DFT code's match a calculation with all the electrons."}, "notes": ["Sites are numbered by element in the order of the structure's list, and are given only where an element's atoms differ by 0.05 e or more.", "A Bader charge is not an oxidation state: in a salt it's usually smaller, and in an alloy it also counts how the atoms share the space.", "Our own script averages the atoms' charges, and gives any maximum of the density on a bond between two like atoms of a non-metal or metalloid to those atoms.", "The remaining notes are on the crystal's structure and ground state.", "The gap in r²SCAN+rVV10 is typically 20 to 30% too narrow, by our tests."], "values": {"mean_charges_e": {"Ba": 1.52, "H": -0.03, "S": -0.89}, "charges_of_unlike_sites_e": {"S1": -1.48, "S2": -0.73, "S3": -0.76}, "mean_basin_volumes_Å3": {"Ba": 28.5, "H": 8.0, "S": 38.1}}, "structure": {"cell": {"a": 4.792, "c": 15.851}, "sites": [["Ba", "1a", 0, 0, 0], ["Ba", "2d", "1/3", "2/3", 0.3882], ["H", "2d", "1/3", "2/3", 0.1776], ["H", "2d", "1/3", "2/3", 0.7905], ["S", "1b", 0, 0, 0.5], ["S", "2d", "1/3", "2/3", 0.093], ["S", "2d", "1/3", "2/3", 0.7058]], "relaxed_in": "r²SCAN+rVV10", "starting_structure": "a calculated one, made by putting other elements into a structure from the Materials Project or the Crystallography Open Database and relaxing it with the learned potential PET-OMat"}, "ground_state": {"method": "r²SCAN+rVV10", "program": "our DFT code", "energy_above_hull_meV_per_atom": 83, "magnetic_order": "none"}, "notes_on_the_results": {"notes": ["The basins leave out 2% of the cell, where the density is under 0.001 electrons per bohr³."]}, "run_times": {"this_property": ["Our DFT code, r²SCAN+rVV10 single point with Bader charges (12 atoms, 144 k-points): 27 s on 4 vCPUs (Intel Xeon)."]}}